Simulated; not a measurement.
{"material": "amorphous SiO₂/largely crystalline HfO₂ with an oxide layer of 75% Zr and 25% Pb", "family": "dipole layers between amorphous silica and largely crystalline hafnia", "design": {"dopant": "Zr", "codopant": "Pb", "share": 25}, "added_cations_1e14_per_cm2": {"Pb": 1.81, "Zr": 5.44}, "method": "Learned potentials made this structure. NEP89 quenched the two films, and PET-MAD relaxed them, and then, with every mass set to 25 u, melted the middle of the stack at 5000 K, held it at 3200 K for 4.5 ps, cooled it to 1400 K in 9 ps and then to 100 K, and relaxed it. r²SCAN at 500 eV (PAW, Γ point, dipole correction) then relaxed it for up to 12 steps, towards 0.12 eV/Å. Atoms tagged 0 stayed where the potentials put them, and those tagged 2 moved as one body. The undoped stacks' and crystalline oxides' values were calculated beforehand in the DFT code, with the same PAW files. A threshold shift is the vacuum step of a blank, which is the same stack with a layer of HfO₂, less this stack's.", "check_against_measurements": "This method missed its check: for six elements, differences between mean shifts were 0.32 V off, where 0.25 was allowed and predicting no change gives 0.44. That supports a large change's direction, and not its size. The other quantities are unchecked. No measured shift was compared for Pb. No measured shift was compared for Zr.", "limits": "There is no silicon channel, gate metal or fixed charge, and the layer was put at the interface by hand. The potentials have no explicit long-range electrostatics. PET-MAD's energies favour large dipoles more than r²SCAN's do, so it probably exaggerates differences between layers. The slab's free faces can set its gap. The melt's height is fixed by an assumed volume for each oxide, which the added thickness mostly repeats.", "note": "This is one small glass. Its step scatters from glass to glass by 0.6 to 1.2 V, depending on the layer, so only the mean of many is a prediction. A state's shares are as the DFT code divides it among the atoms, and another division would give other shares.", "zero_of_the_shifts": "The blank only adds HfO₂ to HfO₂, which should shift nothing, yet its vacuum step lies 0.26 ± 0.05 V from that of the stack with no layer, for an unknown cause. So the zero of these shifts is unsure by about that much, and those from the blank were mostly more negative than the measured ones. This layer's mean shift is negative from the blank and positive from the stack with no layer, so the calculation doesn't show which way it moves a threshold.", "threshold_shift_of_all_cells_V": {"mean": -0.246, "standard_error": 0.059, "cells": 128, "mean_from_the_stack_with_no_layer": 0.019}, "r2SCAN": {"vacuum_step_hafnia_less_silica_eV": -0.352, "slab_gap_eV": 3.345, "highest_filled_state_shares": {"O": 0.92, "Si": 0.01, "Hf": 0.02, "Zr": 0.02, "Pb": 0.04}, "lowest_empty_state_shares": {"O": 0.53, "Si": 0.46, "Hf": 0.0, "Zr": 0.0, "Pb": 0.0}, "threshold_shift_V": -0.674, "largest_force_left_eV_per_angstrom": 0.093, "dopants": {"Pb": {"effective_coordination_number": 3.33, "oxygen_bond_angstrom": 2.334, "share_of_its_oxygens_on_Si": 0.17, "share_of_its_oxygens_on_Hf": 0.33}, "Zr": {"effective_coordination_number": 5.13, "oxygen_bond_angstrom": 2.077, "share_of_its_oxygens_on_Si": 0.27, "share_of_its_oxygens_on_Hf": 0.58}}, "Si_O_Si_bridges": 44, "oxygens_on_one_Si": 7, "O_O_bonds": 0}, "structure_from_the_learned_potentials": {"cell_angstrom": [10.5, 10.5, 29.0], "elements": "O Si O Si O O O O O O Si O Si O O O O Si O Si O O O Si O O Si O O O O Si Si Si O O Si O Si O O O O O O O Si Si Si O Si O Si Si O Si O O O O Si O Si Si O O O O O O Si O O Hf O O O O O O O Hf O O Hf O O Hf Hf Hf Hf O O O O O Hf O O O O O Hf O Hf Hf Hf O Hf O Hf Hf O O O Hf O Hf Hf O O O O Hf O O O O O O Hf O O Hf O O Hf O O Hf Hf O O O Zr Pb O Zr Zr O Zr O O Zr O O Pb O O O O O Zr O O O", "tags": "1000110001011011010110111001100111110001110011100010011110000100000001001121121222111222111222112121122121211221121121122122122221122211211222111111111111111111111111", "positions_angstrom": [[1.228, 3.99, 9.283], [8.499, 0.38, 6.337], [6.005, 5.307, 7.93], [9.253, 5.872, 6.872], [7.631, 10.331, 12.176], [6.279, 2.097, 11.776], [2.183, 1.842, 8.118], [8.112, 10.235, 7.781], [0.698, 2.908, 6.198], [6.77, 8.737, 8.951], [9.8, 2.844, 7.045], [7.615, 6.624, 10.12], [1.017, 2.353, 9.162], [5.594, 0.103, 7.311], [4.679, 3.919, 12.543], [8.83, 2.02, 11.138], [1.512, 9.627, 7.787], [4.82, 7.374, 12.968], [10.091, 1.973, 8.381], [8.126, 7.819, 9.171], [4.599, 3.336, 9.846], [7.318, 10.379, 5.325], [6.785, 0.845, 9.751], [5.402, 3.344, 11.298], [5.618, 8.7, 13.443], [7.854, 5.862, 6.04], [1.434, 7.113, 6.023], [9.456, 7.296, 12.473], [1.044, 8.252, 11.426], [1.994, 0.681, 5.758], [9.397, 4.352, 7.411], [10.113, 7.592, 11.046], [10.296, 2.465, 11.744], [0.923, 5.015, 10.518], [10.388, 6.218, 10.222], [2.94, 8.207, 9.707], [5.011, 2.874, 6.122], [5.503, 6.865, 5.822], [4.252, 7.87, 5.83], [5.47, 6.65, 11.609], [3.403, 7.926, 12.314], [0.893, 1.776, 10.675], [9.069, 6.907, 8.136], [4.816, 9.271, 5.114], [9.254, 8.577, 10.081], [2.261, 5.877, 10.956], [6.815, 5.884, 11.243], [2.5, 8.381, 8.178], [2.096, 2.129, 6.514], [8.59, 2.023, 6.315], [2.456, 7.507, 11.095], [5.71, 4.23, 5.541], [5.738, 3.947, 8.806], [8.621, 6.364, 13.549], [7.602, 5.483, 12.573], [7.487, 1.112, 11.248], [6.349, 0.649, 14.544], [1.685, 7.072, 7.643], [0.053, 6.23, 5.904], [9.991, 10.393, 6.031], [1.025, 9.971, 6.257], [6.545, 4.38, 10.394], [6.66, 10.376, 8.493], [6.28, 5.552, 6.329], [3.852, 8.416, 7.297], [5.303, 1.534, 5.24], [3.381, 3.003, 6.088], [5.571, 2.79, 7.667], [1.128, 8.597, 5.428], [10.397, 2.242, 13.306], [5.718, 0.02, 5.688], [2.946, 6.941, 5.337], [9.706, 0.243, 18.199], [8.001, 9.243, 18.523], [6.264, 9.212, 22.066], [4.563, 5.37, 20.154], [2.802, 8.307, 18.211], [6.262, 3.965, 22.067], [0.784, 2.615, 19.542], [8.015, 3.639, 23.878], [8.014, 8.891, 23.879], [4.512, 5.08, 22.361], [0.958, 0.096, 20.215], [0.846, 9.843, 16.485], [9.717, 1.376, 19.85], [9.763, 9.214, 22.062], [1.021, 1.197, 23.826], [8.013, 10.328, 22.353], [1.204, 4.279, 18.318], [2.692, 1.619, 19.703], [9.739, 0.681, 16.128], [9.766, 1.239, 21.871], [4.515, 1.197, 23.825], [2.76, 3.966, 22.068], [0.996, 7.823, 19.956], [6.235, 8.201, 18.181], [4.514, 10.327, 22.353], [4.47, 0.155, 20.131], [1.011, 3.637, 23.886], [7.915, 7.512, 14.424], [2.56, 0.32, 18.217], [6.263, 6.49, 21.876], [2.763, 7.743, 23.457], [9.738, 8.127, 18.196], [2.763, 2.49, 23.453], [4.486, 4.192, 18.28], [9.764, 2.493, 23.454], [4.528, 4.437, 16.329], [0.997, 9.302, 18.51], [1.009, 8.89, 23.88], [1.013, 5.078, 22.36], [9.727, 6.62, 19.728], [6.047, 2.71, 17.952], [2.766, 1.243, 21.865], [8.108, 0.009, 20.25], [2.81, 6.837, 19.777], [4.509, 3.637, 23.881], [6.261, 6.695, 19.735], [4.54, 9.396, 18.48], [9.766, 3.962, 22.067], [8.006, 1.2, 23.823], [1.013, 5.339, 20.187], [1.019, 6.45, 23.829], [1.012, 10.33, 22.352], [2.813, 5.515, 18.267], [2.768, 6.493, 21.873], [2.762, 9.218, 22.071], [9.763, 6.489, 21.876], [8.015, 6.449, 23.831], [4.548, 7.906, 20.011], [6.144, 1.608, 19.809], [6.262, 1.24, 21.867], [4.514, 8.887, 23.879], [6.264, 7.741, 23.458], [2.068, 4.49, 13.995], [8.054, 2.598, 19.689], [9.764, 7.745, 23.455], [8.004, 7.804, 19.983], [6.379, 5.289, 18.204], [6.261, 2.492, 23.451], [8.015, 5.079, 22.358], [4.514, 6.447, 23.835], [7.816, 10.042, 16.385], [4.459, 2.696, 19.942], [7.917, 3.993, 18.226], [0.974, 8.688, 14.511], [2.805, 2.917, 18.05], [7.562, 9.516, 14.094], [2.668, 0.945, 16.083], [3.786, 2.173, 14.942], [3.954, 4.342, 14.467], [4.594, 0.087, 16.716], [8.36, 2.307, 16.697], [0.39, 3.826, 14.656], [9.533, 10.1, 14.425], [0.792, 1.917, 15.8], [4.38, 0.406, 13.277], [2.656, 10.162, 14.557], [0.152, 4.081, 11.602], [9.647, 5.046, 18.335], [7.97, 5.297, 20.225], [4.527, 6.271, 14.072], [6.407, 1.106, 16.497], [9.514, 5.289, 14.317], [0.779, 4.454, 16.461], [6.422, 0.211, 18.424]]}, "structure_after_r2SCAN": {"cell_angstrom": [10.5, 10.5, 29.0], "elements": "O Si O Si O O O O O O Si O Si O O O O Si O Si O O O Si O O Si O O O O Si Si Si O O Si O Si O O O O O O O Si Si Si O Si O Si Si O Si O O O O Si O Si Si O O O O O O Si O O Hf O O O O O O O Hf O O Hf O O Hf Hf Hf Hf O O O O O Hf O O O O O Hf O Hf Hf Hf O Hf O Hf Hf O O O Hf O Hf Hf O O O O Hf O O O O O O Hf O O Hf O O Hf O O Hf Hf O O O Zr Pb O Zr Zr O Zr O O Zr O O Pb O O O O O Zr O O O", "tags": "1000110001011011010110111001100111110001110011100010011110000100000001001121121222111222111222112121122121211221121121122122122221122211211222111111111111111111111111", "positions_angstrom": [[1.209, 3.972, 9.272], [8.499, 0.38, 6.337], [6.005, 5.307, 7.93], [9.253, 5.872, 6.872], [7.506, 10.282, 12.152], [6.244, 2.101, 11.775], [2.183, 1.842, 8.118], [8.112, 10.235, 7.781], [0.698, 2.908, 6.198], [6.742, 8.731, 8.911], [9.8, 2.844, 7.045], [7.519, 6.59, 10.061], [1.014, 2.34, 9.157], [5.594, 0.103, 7.311], [4.53, 3.852, 12.48], [8.788, 1.946, 11.101], [1.512, 9.627, 7.787], [4.707, 7.302, 12.941], [10.091, 1.973, 8.381], [8.075, 7.795, 9.156], [4.57, 3.298, 9.804], [7.318, 10.379, 5.325], [6.738, 0.839, 9.744], [5.325, 3.303, 11.273], [5.488, 8.628, 13.412], [7.854, 5.862, 6.04], [1.434, 7.113, 6.023], [9.369, 7.234, 12.455], [0.96, 8.218, 11.378], [1.994, 0.681, 5.758], [9.397, 4.352, 7.411], [10.033, 7.541, 11.037], [10.251, 2.393, 11.7], [0.851, 4.977, 10.508], [10.304, 6.168, 10.212], [2.908, 8.184, 9.71], [5.011, 2.874, 6.122], [5.503, 6.865, 5.822], [4.252, 7.87, 5.83], [5.358, 6.626, 11.549], [3.285, 7.867, 12.324], [0.881, 1.733, 10.651], [9.069, 6.907, 8.136], [4.816, 9.271, 5.114], [9.172, 8.543, 10.097], [2.181, 5.848, 10.932], [6.716, 5.877, 11.201], [2.5, 8.381, 8.178], [2.096, 2.129, 6.514], [8.59, 2.023, 6.315], [2.375, 7.473, 11.079], [5.71, 4.23, 5.541], [5.738, 3.947, 8.806], [8.501, 6.316, 13.519], [7.48, 5.465, 12.53], [7.42, 1.08, 11.253], [6.121, 0.596, 14.482], [1.685, 7.072, 7.643], [0.053, 6.23, 5.904], [9.991, 10.393, 6.031], [1.025, 9.971, 6.257], [6.483, 4.364, 10.381], [6.66, 10.376, 8.493], [6.28, 5.552, 6.329], [3.852, 8.416, 7.297], [5.303, 1.534, 5.24], [3.381, 3.003, 6.088], [5.571, 2.79, 7.667], [1.128, 8.597, 5.428], [10.373, 2.141, 13.251], [5.718, 0.02, 5.688], [2.946, 6.941, 5.337], [9.433, 0.088, 18.118], [7.733, 9.099, 18.434], [5.973, 9.054, 21.962], [4.278, 5.239, 20.068], [2.526, 8.173, 18.118], [5.971, 3.808, 21.963], [0.492, 2.459, 19.413], [7.724, 3.481, 23.774], [7.723, 8.733, 23.775], [4.221, 4.922, 22.257], [0.678, -0.049, 20.116], [0.596, 9.743, 16.403], [9.426, 1.232, 19.762], [9.472, 9.056, 21.959], [0.73, 1.039, 23.722], [7.722, 10.17, 22.249], [0.933, 4.142, 18.223], [2.406, 1.475, 19.61], [9.509, 0.595, 16.075], [9.475, 1.081, 21.768], [4.224, 1.039, 23.721], [2.47, 3.809, 21.964], [0.713, 7.682, 19.86], [5.956, 8.081, 18.083], [4.224, 10.169, 22.25], [4.189, 0.016, 20.016], [0.72, 3.479, 23.782], [7.792, 7.449, 14.396], [2.282, 0.182, 18.124], [5.972, 6.332, 21.772], [2.472, 7.585, 23.354], [9.466, 7.981, 18.096], [2.472, 2.332, 23.349], [4.208, 4.065, 18.211], [9.473, 2.335, 23.35], [4.278, 4.329, 16.262], [0.722, 9.164, 18.421], [0.718, 8.732, 23.776], [0.722, 4.92, 22.256], [9.461, 6.481, 19.62], [5.787, 2.602, 17.888], [2.475, 1.086, 21.762], [7.834, -0.152, 20.152], [2.534, 6.705, 19.685], [4.218, 3.479, 23.778], [5.968, 6.581, 19.641], [4.263, 9.266, 18.365], [9.476, 3.804, 21.963], [7.715, 1.042, 23.719], [0.726, 5.19, 20.08], [0.728, 6.292, 23.726], [0.721, 10.172, 22.248], [2.542, 5.37, 18.196], [2.477, 6.335, 21.769], [2.471, 9.06, 21.967], [9.472, 6.331, 21.772], [7.724, 6.291, 23.727], [4.268, 7.785, 19.911], [5.859, 1.464, 19.722], [5.971, 1.082, 21.763], [4.224, 8.729, 23.775], [5.973, 7.583, 23.354], [1.895, 4.476, 13.881], [7.77, 2.442, 19.626], [9.473, 7.588, 23.351], [7.728, 7.65, 19.879], [6.081, 5.186, 18.126], [5.97, 2.334, 23.347], [7.724, 4.921, 22.254], [4.223, 6.289, 23.731], [7.578, 9.927, 16.274], [4.171, 2.557, 19.857], [7.628, 3.904, 18.217], [0.767, 8.637, 14.435], [2.54, 2.77, 17.941], [7.368, 9.45, 14.071], [2.433, 0.893, 16.03], [3.524, 2.114, 14.826], [3.765, 4.273, 14.398], [4.339, 0.04, 16.646], [8.121, 2.168, 16.665], [0.253, 3.763, 14.597], [9.334, 10.063, 14.347], [0.547, 1.86, 15.802], [4.162, 0.392, 13.23], [2.443, 10.115, 14.5], [0.059, 4.016, 11.55], [9.385, 4.908, 18.222], [7.688, 5.133, 20.107], [4.444, 6.172, 14.021], [6.193, 1.022, 16.437], [9.364, 5.2, 14.25], [0.626, 4.456, 16.359], [6.174, 0.083, 18.324]]}, "run_times": ["melt and quench of 2 cells with the learned potential PET-MAD, 64 runs (166 atoms): 2,293 to 5,320 s each on 4 vCPUs (AMD EPYC, Intel Xeon).", "r²SCAN relaxation, 128 runs (166 atoms): 128 to 1,080 s each on 16 vCPUs (AMD EPYC, Intel Xeon).", "HSE06 single point, 4 runs (166 atoms): 468 to 737 s each on 16 vCPUs (AMD EPYC, Intel Xeon)."]}